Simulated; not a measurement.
{"formula": "CaBi2", "space_group": "Cmcm", "property": "relaxed structure and ground state", "method": {"name": "BEEF-vdW", "program": "VASP 6.6.1", "in_general": "The crystal is relaxed with density functional theory in VASP, a plane-wave PAW code, using BEEF-vdW, a nonlocal van der Waals functional that was trained on molecules, solids and surfaces, with spin. DFT starts from a learned potential's guess (PET-MAD or PET-OMat) where that lies near the starting structure, and from the starting structure too where the guess goes far. A few collinear magnetic orders are tried wherever a moment survives, and the relaxation keeps the starting symmetry unless such an order lowers it. All this is at 0 K, for perfectly ordered crystals, without zero-point energy, spin–orbit coupling or a Hubbard U. VASP gives the energies, forces and stresses, and our own optimiser moves the atoms and the cell, with the stress corrected for the finite cutoff."}, "values": {"volume_Å3_per_atom": 32.64, "density_g_per_cm3": 7.77, "formation_energy_eV_per_atom": -0.511, "band_gap_eV": 0.0, "magnetic_order": "none"}, "structure": {"cell": {"a": 4.845, "b": 17.473, "c": 4.627}, "sites": [["Ca", "4c", 0, 0.099, 0.25], ["Bi", "4c", 0, 0.4352, 0.25], ["Bi", "4c", 0, 0.7416, 0.25]], "relaxed_in": "BEEF-vdW", "starting_structure": "a measured one from the Crystallography Open Database", "before_relaxation": {"space_group": "Cmcm", "cell": {"a": 4.697, "b": 17.069, "c": 4.613}, "sites": [["Ca", "4c", 0, 0.0974, 0.25], ["Bi", "4c", 0, 0.4342, 0.25], ["Bi", "4c", 0, 0.7449, 0.25]]}}, "measured": ["Measured at an unlisted temperature: a = 4.697 Å, b = 17.069 Å and c = 4.613 Å (Winiarski et al., Physical Chemistry Chemical Physics, 2016; COD 7226121). The relaxed volume is 5.9% larger. In the measured cell, the relaxed fractional coordinates put every atom within 0.06 Å of its measured place."], "notes_on_the_results": {"notes": ["Relaxed CaBi₂: space group Cmcm, 6 atoms in the primitive cell, 32.64 Å³ per atom, 7.77 g/cm³", "Neighbours: Ca has 10 Bi at 3.40 to 3.75 Å and 2 Ca at 4.16 Å. Bi1 has 2 Bi at 3.24 Å and 6 Ca (4 at 3.40 and 2 at 3.75 Å). Bi2 has 4 Bi at 3.36 Å and 4 Ca (2 at 3.48 and 2 at 3.62 Å).", "Formation energy: −0.511 eV per atom, from fcc Ca (space group Fm-3m) and rhombohedral Bi (space group R-3m).", "Magnetism: no moments survive from a start with parallel spins.", "Band gap (BEEF-vdW): none, so it is a metal. The density of states at the Fermi level, averaged over about 0.1 eV, is 0.36 per eV per atom."]}, "run_times": {"this_calculation": ["VASP, BEEF-vdW single point, 2 runs (6 atoms): 46 s (32 k-points, spin-polarised, light settings) and 1.9 min (280 k-points) on 16 vCPUs (AMD EPYC).", "The learned potential PET-OMat, finite-difference Hessian to precondition DFT's relaxation, 2 runs (6 atoms): 8 s each on 4 vCPUs (Intel Xeon).", "VASP, BEEF-vdW relaxation, 2 runs (6 atoms): 4.5 min (100 k-points, 5 steps) and 5.5 min (280 k-points, 4 steps) on 16 vCPUs (AMD EPYC).", "VASP, BEEF-vdW single point with band energies (6 atoms, 280 k-points, bands at 125 k-points): 3.0 min on 16 vCPUs (AMD EPYC).", "Together these used 4.2 vCPU-hours."]}}